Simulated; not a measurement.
{"formula": "Rb3SrCd2F9", "space_group": "P-3m1", "property": "relaxed structure and formation energy", "method": {"name": "r²SCAN", "program": "dft", "known_error": "On oxides and halides in our tests, it missed measured formation enthalpies by 0.07 eV per atom and volumes by 1% on average. Its competing phases and elements may have used any of our builds. Put on one zero, their energies agreed within 0.13 meV per atom in nine of ten, but about one magnetic run in fifty ended in another state."}, "notes": ["A learned potential took the relaxation's first steps, and DFT finished it. No distortion of lower symmetry was looked for, except any that an order of spins or orbitals brings, so the crystal may be unstable against one.", "The hull is built from a list of measured and predicted phases of these elements, in the same method. Most of those were relaxed by a learned potential and then loosely by DFT, which in a few left the potential's cell as it was.", "A label such as Rb1 counts that element's sites, in the structure's order.", "The formation energy is relative to bcc Rb, fcc Sr (ferromagnetic in r²SCAN, unlike the real metal; the moments lower that metal by about 8 meV per Sr atom), hcp Cd and F₂ molecules.", "Our list of phases has no other structure of this formula, so none was compared.", "The gap of a halide in r²SCAN is typically 25 to 35% too narrow, by our tests."], "values": {"formation_energy_eV_per_atom": -3.013, "energy_above_hull_meV_per_atom": 30, "cohesive_energy_eV_per_atom": 3.95, "band_gap_eV": 4.88, "gap_is_direct": true, "least_direct_gap_eV": 4.88, "density_g_per_cm3": 4.44, "volume_Å3_per_atom": 18.44, "magnetic_order": "none", "dimensions_of_bonding": 3, "is_polar": false, "nearest_neighbours_Å": {"Cd–F": 2.2, "Sr–F": 2.35, "Rb–F": 3.06}, "neighbours": {"Rb1": "12 F (6 at 3.14 and 6 at 3.18 Å) [RbF₁₂ cuboctahedron]", "Rb2": "12 F (3 at 3.06, 6 at 3.18 and 3 at 3.44 Å) [RbF₁₂ cuboctahedron]", "Sr": "6 F at 2.35 Å [SrF₆ octahedron, angles 87 to 93°]", "Cd": "6 F (3 at 2.20 and 3 at 2.23 Å) [CdF₆ octahedron]", "F1": "2 Cd at 2.23 Å (180° apart) and 4 Rb (2 at 3.06 and 2 at 3.18 Å)", "F2": "1 Cd at 2.20 Å, 1 Sr at 2.35 Å and 4 Rb (1 at 3.14, 2 at 3.18 and 1 at 3.44 Å)"}, "shortest_distances_of_other_pairs_Å": {"Rb–Cd": 3.72, "Rb–Sr": 3.95}, "lowest_mixture_of_other_formulas": [{"formula": "Rb3Cd2F7", "space_group": "I4/mmm", "share_of_atoms": 0.8, "formation_energy_eV_per_atom": -2.743, "structure_is_from": "OQMD"}, {"formula": "SrF2", "space_group": "Fm-3m", "share_of_atoms": 0.2, "formation_energy_eV_per_atom": -4.24, "structure_is_from": "the Materials Project"}], "energy_above_that_mixture_meV_per_atom": 30}, "structure": {"cell": {"a": 6.355, "c": 7.909}, "sites": [["Rb", "1a", 0, 0, 0], ["Rb", "2d", "1/3", "2/3", 0.3098], ["Sr", "1b", 0, 0, 0.5], ["Cd", "2d", "1/3", "2/3", 0.8397], ["F", "3e", 0.5, 0, 0], ["F", "6i", 0.1698, 0.8302, 0.6806]], "relaxed_in": "r²SCAN", "before_relaxation": {"source": "a calculated one from the Alexandria database", "space_group": "P-3m1", "cell": {"a": 6.47, "c": 8.023}, "sites": [["Rb", "1a", 0, 0, 0], ["Rb", "2d", "1/3", "2/3", 0.3097], ["Sr", "1b", 0, 0, 0.5], ["Cd", "2d", "1/3", "2/3", 0.8379], ["F", "3e", 0.5, 0, 0], ["F", "6i", 0.1695, 0.8305, 0.6789]]}}, "notes_on_the_results": {"notes": ["Through its 6 F, Sr shares corners with 6 Cd. Through its 6 F, Cd shares corners with 3 Sr and 3 Cd (Cd–F–Cd 180°). That count leaves out Rb.", "No moments survive from a start with parallel spins.", "The band gap is direct, at Γ. The valence bands are as high at L, to within 0.01 eV."]}, "run_times": {"relaxation_and_ground_state": ["The learned potential PET-MAD, first guess at the structure, which DFT may not use (15 atoms): 17 s on 4 vCPUs (Intel Xeon).", "r²SCAN single point, 2 runs (15 atoms): 11 s (36 k-points, spin-polarised) and 21 s (144 k-points) on 4 vCPUs (Intel Xeon).", "r²SCAN relaxation (15 atoms, 36 k-points, 4 steps): 12 s on 4 vCPUs (Intel Xeon).", "r²SCAN single point with band energies, 2 runs (15 atoms, 36 k-points): 16 s (bands at 22 k-points) and 26 s (bands at 51 k-points) on 4 vCPUs (Intel Xeon).", "Together these used 6.9 vCPU-minutes."]}}